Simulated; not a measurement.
{"formula": "Sr8Mg2In", "space_group": "Imm2", "property": "Bader charges", "method": {"name": "r²SCAN, with Bader's analysis of the density", "program": "our DFT code", "known_error": "In our tests on over 100 crystals, our DFT code's and VASP's mean charges of an element differed by 0.01 e in the median, and by about 0.3 e at most, in perchlorates, where our DFT code's match a calculation with all the electrons."}, "notes": ["Sites are numbered by element in the order of the structure's list, and are given only where an element's atoms differ by 0.05 e or more.", "A Bader charge is not an oxidation state: in a salt it's usually smaller, and in an alloy it also counts how the atoms share the space.", "Our own script averages the atoms' charges, and gives any maximum of the density on a bond between two like atoms of a non-metal or metalloid to those atoms.", "Electrons between the atoms, as in an electride, count as an atom's unless the density has a maximum there."], "caution": "The crystal's structure or ground state is in some doubt; see the notes after the results.", "structure": {"cell": {"a": 5.892, "b": 19.421, "c": 8.544}, "sites": [["Sr", "2a", 0, 0, 0], ["Sr", "2b", 0, 0.5, 0.1686], ["Sr", "4d", 0, 0.1518, 0.6076], ["Sr", "4d", 0, 0.212, 0.0818], ["Sr", "4d", 0, 0.3969, 0.7834], ["Mg", "4d", 0, 0.3428, 0.376], ["In", "2a", 0, 0, 0.3989]], "relaxed_in": "r²SCAN", "starting_structure": "a calculated one from the Alexandria database"}, "values": {"mean_charges_e": {"Sr": 1.03, "Mg": -2.67, "In": -2.91}, "charges_of_unlike_sites_e": {"Sr1": 1.08, "Sr2": 1.08, "Sr3": 1.08, "Sr4": 0.95, "Sr5": 1.02}, "mean_basin_volumes_Å3": {"Sr": 30.6, "Mg": 83.7, "In": 76.9}}, "ground_state": {"method": "r²SCAN", "program": "our DFT code", "energy_above_hull_meV_per_atom": 44, "magnetic_order": "none"}, "notes_on_the_results": {"notes": ["The remaining notes are on the crystal's structure and ground state.", "No moments are counted, by the atomic spheres and the net moment, but the run that gives the ground state's energy is spin-polarised, which the real crystal may not be. Its spin density's absolute value adds up to 0.21 μB per atom. Other results here may be for a state without spin."]}, "run_times": {"this_property": ["Our DFT code, r²SCAN single point with Bader charges (22 atoms, 120 k-points, spin-polarised): 21 min on 16 vCPUs (AMD EPYC)."]}}